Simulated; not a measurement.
{"formula": "YAuP2", "space_group": "P4/nmm", "property": "optical response and colour of a metal", "method": {"name": "r²SCAN", "program": "dft", "known_error": "In our tests on 21 metals, its reflectance near 633 nm missed the measured one by 4 percentage points in the median, but by 19 to 28 in copper, TiN and AuAl₂, and in an earlier test by 38 in VN."}, "notes": ["The spectrum is that of independent particles, without local fields or spin–orbit coupling. The free electrons' damping isn't calculated, but taken as 0.1 eV. The transitions between bands are smeared by 0.1 eV, and their lifetimes, which would smooth peaks and dips, are left out.", "A reflectance is a flat surface's at normal incidence, and the colour is that of its mirror reflection in daylight. They and ε are means over polarisations. The film is free-standing and has that mean ε, and the sunlight is AM1.5G. The sphere is far smaller than the wavelength, and a value for a range is a mean over photon energy. The dip is the lowest clear local minimum from 390 to 750 nm, and its place is only rough.", "r²SCAN puts the filled d bands of Au too high, so any transitions from them begin too low, in a true metal by some tenths of an eV.", "The lowest plasmon is taken as the first energy at which ε₁ rises through zero with an ε₂ under 2, or under 5 if that zero is sharp. The strongest peak of energy loss can lie far higher. Over 8 eV ε₁ often grazes zero, so the plasmon can be many eV wide, and another zero could have counted. Its energy hasn't been tested against measurement."], "structure": {"origin_choice": 2, "cell": {"a": 3.859, "c": 10.119}, "sites": [["Y", "2c", 0.25, 0.25, 0.2772], ["Au", "2a", 0.75, 0.25, 0], ["P", "2b", 0.75, 0.25, 0.5], ["P", "2c", 0.25, 0.25, 0.8134]], "relaxed_in": "r²SCAN", "starting_structure": "a guess, made by putting other elements into another crystal's structure, and relaxing or resizing it with learned potentials"}, "values": {"unscreened_plasma_energy_of_free_electrons_eV": 4.9, "least_unscreened_plasma_energy_over_polarisations_eV": 1.32, "polarisation_of_plasmon_and_onset": "across c", "lowest_plasmon_eV": 16.58, "interband_onset_eV": null, "reflectance_percent": {"450 nm": 43, "550 nm": 45, "633 nm": 50, "650 nm": 50}, "permittivity_at_633_nm": {"ε1": 3.9, "ε2": 15}, "dip_in_reflectance": {"wavelength_nm": 390, "reflectance_percent": 39}, "interband_ε2": {"0.5 eV": 14, "0.75 eV": 25, "1 eV": 16, "1.25 eV": 14, "1.5 eV": 13, "2 eV": 14, "3 eV": 11, "5 eV": 8.1}, "colour_CIELAB": {"L*": 74, "a*": 2, "b*": 4, "C*": 5}, "sunlight_absorbed_by_an_opaque_piece_percent": 46, "daylight_through_a_10_nm_film_percent": 31, "width_of_hyperbolic_range_eV": 0.71, "absorption_of_a_small_sphere_in_water_um2_per_um3": {"400 to 700 nm": 17, "700 to 1350 nm": 6.2}, "mean_interband_ε2_from_800_to_2500_nm": 17}, "ground_state": {"method": "r²SCAN", "program": "dft", "energy_above_hull_meV_per_atom": 242, "magnetic_order": "none"}, "notes_on_the_results": {"notes": ["The free electrons' plasma energy is 4.90 eV (5.9 across c and 1.3 along c). The plasmon is given for light polarised across c, where the crystal conducts best. That polarisation's ε₁ first rises through zero at 2.28 eV, but with an ε₂ of 10 that is too damped to count as a plasmon. The lowest zero that is sharp, or has little loss, is the plasmon at 16.58 eV.", "Up to 8 eV, the mean ε₂ of the transitions between bands has a local peak of 25 at 0.8 eV. For light polarised across c, the ε₂ of the transitions between bands is already over 1 at 0.3 eV, the lowest energy that is looked at, so no onset is given. A clear window, in which it stays under 1 just above the plasmon, is looked for only where the plasmon lies under 5 eV.", "At 633 nm, by axis, ε is −2.4 + 13i across c and 17 + 18i along c. Depending on the polarisation, it reflects 51% across c and 47% along c, a contrast of 3 points by the unrounded values.", "The absorption of a small sphere of it in water has no strong, clear peak between 0.5 and 5 eV, but rises to 61 μm² per μm³ by 5 eV. The sphere's plasmon needs ε₁ near −3.5 and a small ε₂.", "From 0.40 eV to 1.11 eV the crystal is hyperbolic: ε₁ is negative for one polarisation and positive for another, and in both larger in size than ε₂. The loss matters least at 0.56 eV, where ε is −83 + 37i across c and 20 + 10i along c. Its lower end is set by the positive ε₁, and just beyond it ε is 12 + 12i along c. Its upper end is set by the negative ε₁, and just beyond it ε is −19 + 19i across c."]}, "run_times": {"this_property": ["r²SCAN single point with independent-particle optics (8 atoms, 384 k-points, 192-point k-mesh for the optics, 97 bands, k·p interpolation between the k-points): 78 s on 4 vCPUs (Intel Xeon)."]}}